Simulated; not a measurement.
{"formula": "C16H12FNO3", "space_group": "P-1", "property": "orbital make-up of the electronic states", "method": {"name": "r²SCAN+rVV10, with Löwdin's projections of the states", "program": "our DFT code", "known_error": "In our tests on 61 crystals, our DFT code and VASP agreed within 0.05 eV on a centre and 1 point on a share nine times in ten, but another choice of orbitals often changes a share by 10 to 60% of itself, and typically moves a centre by 0.1 eV, or by 0.3 for an early metal's d and 0.7 for a metal's p."}, "notes": ["Our DFT code projects the states on free atoms' orbitals, made orthogonal by Löwdin's method, and our own script averages over energy, so counts and shares are approximate.", "A shell's centre is the mean energy of the middle 80% of its filled states, over all its element's atoms, and its marks are the means around their 10% and 90% points. Its count includes its share of the bonds, so a formally empty shell has one too.", "Energies are from the valence-band top, and states are counted down to −12 eV. A shell may have gaps between its marks, so its centre is a mean and needn't be a level. Weight in a distant band can pull a mark far out, and the centre too.", "The shares of the highest filled and the lowest empty state are means over any states that are degenerate with them. Those within 0.3 eV can differ, since a flatter band nearby can outweigh that state.", "The rest of the states lies in shells that aren't named, such as most elements' outer s, or in no orbital, as between the atoms.", "The remaining notes are on the crystal's structure and ground state.", "In a crystal of molecules, the gap in r²SCAN+rVV10 was typically 35 to 45% narrower than by G₀W₀ in our tests."], "caution": "Some of these results are doubtful; see the notes after them.", "values": {"filled_shells": {"C 2p": {"electrons_per_atom": 2.7, "centre_eV": -5.13, "lower_mark_eV": -9.6, "upper_mark_eV": -1.2}, "H 1s": {"electrons_per_atom": 0.6, "centre_eV": -6.11, "lower_mark_eV": -9.9, "upper_mark_eV": -3.3}, "O 2p": {"electrons_per_atom": 4.6, "centre_eV": -3.94, "lower_mark_eV": -7.9, "upper_mark_eV": -0.9}, "N 2p": {"electrons_per_atom": 3.6, "centre_eV": -6.13, "lower_mark_eV": -10.5, "upper_mark_eV": -1.1}, "F 2p": {"electrons_per_atom": 5.3, "centre_eV": -6.29, "lower_mark_eV": -9.5, "upper_mark_eV": -3.5}}, "shares_within_0.3_eV_of_the_valence_band_top_percent": {"C 2p": 73, "N 2p": 18, "O 2p": 8, "the rest": 1}, "shares_within_0.3_eV_of_the_conduction_band_bottom_percent": {"C 2p": 72, "O 2p": 19, "H 1s": 3, "F 2p": 2, "the rest": 3}, "shares_of_the_highest_filled_state_percent": {"C 2p": 72, "N 2p": 18, "O 2p": 8, "the rest": 1}, "shares_of_the_lowest_empty_state_percent": {"C 2p": 73, "O 2p": 18, "H 1s": 3, "F 2p": 2, "the rest": 3}}, "structure": {"cell": {"a": 6.825, "b": 7.613, "c": 12.561, "alpha": 98, "beta": 103.38, "gamma": 95.52}, "sites": [["C", "2i", 0.0111, 0.112, 0.3225], ["C", "2i", 0.0422, 0.8021, 0.0442], ["C", "2i", 0.069, 0.9609, 0.3665], ["C", "2i", 0.0837, 0.7119, 0.9502], ["C", "2i", 0.0753, 0.3924, 0.1292], ["C", "2i", 0.0846, 0.1608, 0.6215], ["C", "2i", 0.1507, 0.2077, 0.9372], ["C", "2i", 0.1916, 0.8604, 0.707], ["C", "2i", 0.2468, 0.3992, 0.5732], ["C", "2i", 0.2738, 0.4028, 0.1153], ["C", "2i", 0.2889, 0.1349, 0.6492], ["C", "2i", 0.3082, 0.3103, 0.0183], ["C", "2i", 0.344, 0.9842, 0.6917], ["C", "2i", 0.4114, 0.2815, 0.6138], ["C", "2i", 0.4038, 0.6145, 0.3007], ["C", "2i", 0.4481, 0.5069, 0.2008], ["H", "2i", 0.0683, 0.6393, 0.4604], ["H", "2i", 0.0414, 0.4652, 0.2018], ["H", "2i", 0.1284, 0.2101, 0.3121], ["H", "2i", 0.1747, 0.1372, 0.8613], ["H", "2i", 0.2278, 0.9448, 0.3948], ["H", "2i", 0.2366, 0.7218, 0.9391], ["H", "2i", 0.2319, 0.7412, 0.7401], ["H", "2i", 0.2967, 0.7075, 0.2742], ["H", "2i", 0.3264, 0.5227, 0.3426], ["H", "2i", 0.4606, 0.3226, 0.0064], ["H", "2i", 0.4586, 0.6955, 0.5079], ["H", "2i", 0.5016, 0.9604, 0.7116], ["O", "2i", 0.2763, 0.5366, 0.5339], ["O", "2i", 0.3766, 0.4961, 0.8071], ["O", "2i", 0.4729, 0.2065, 0.5183], ["N", "2i", 0.0654, 0.3196, 0.5777], ["F", "2i", 0.1979, 0.9017, 0.1218]], "relaxed_in": "r²SCAN+rVV10", "starting_structure": "a measured one from the Crystallography Open Database"}, "ground_state": {"method": "r²SCAN+rVV10", "program": "our DFT code", "energy_above_hull_meV_per_atom": 240, "magnetic_order": "none"}, "notes_on_the_results": {"notes": ["What a shell has below the lowest energy that is counted, as in the 2s bands of N, O and F, is left out, so its count can be short. That limit may run through a band here, so the marks and centres of N 2p may depend on it."]}, "run_times": {"this_property": ["Our DFT code, r²SCAN+rVV10 single point with density of states (66 atoms, 48 k-points, 360-point k-mesh for the density of states): 3.1 min on 16 vCPUs (AMD EPYC)."]}}